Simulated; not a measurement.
{"formula": "Li4CoPtO6", "space_group": "C2", "property": "Bader charges", "method": {"name": "r²SCAN+U (U = 2.3 eV on Co), with Bader's analysis of the density", "program": "our DFT code", "known_error": "In our tests on over 100 crystals, our DFT code's and VASP's mean charges of an element differed by 0.01 e in the median, and by about 0.3 e at most, in perchlorates, where our DFT code's match a calculation with all the electrons."}, "notes": ["A Bader charge is not an oxidation state: in a salt it's usually smaller, and in an alloy it also counts how the atoms share the space.", "Our own script averages the atoms' charges, and gives any maximum of the density on a bond between two like atoms of a non-metal or metalloid to those atoms.", "The values leave out spin–orbit coupling.", "The remaining notes are on the crystal's structure and ground state.", "In our tests on oxides, the gap in r²SCAN with a U missed measured ones by 0.5 eV on average, and was about as often too wide as too narrow.", "r²SCAN+U can choose the wrong magnetic order, or give one to a crystal that really has none."], "caution": "The crystal's structure or ground state is in some doubt; see the notes after the results.", "structure": {"cell": {"a": 5.027, "b": 8.72, "c": 4.995, "beta": 109.59}, "sites": [["Li", "2a", 0, 0, 0], ["Li", "2a", 0, 0.3252, 0], ["Li", "2a", 0, 0.6735, 0], ["Li", "2b", 0, 0.1645, 0.5], ["Co", "2b", 0, 0.8318, 0.5], ["Pt", "2b", 0, 0.4985, 0.5], ["O", "4c", 0.2267, 0.6736, 0.7295], ["O", "4c", 0.2375, 0.8353, 0.275], ["O", "4c", 0.2374, 0.9856, 0.7284]], "relaxed_in": "r²SCAN+U (U = 2.3 eV on Co)", "starting_structure": "a calculated one from the Open Quantum Materials Database"}, "values": {"mean_charges_e": {"Li": 0.9, "Co": 1.65, "Pt": 1.56, "O": -1.14}, "mean_basin_volumes_Å3": {"Li": 2.9, "Co": 6.7, "Pt": 12.2, "O": 12.1}}, "ground_state": {"method": "r²SCAN+U", "program": "our DFT code", "energy_above_hull_meV_per_atom": 3, "magnetic_order": "ferromagnetic", "kind_of_order_is_decided_in_this_method": false}, "notes_on_the_results": {"notes": ["The remaining notes are on the crystal's structure and ground state.", "The magnetic order is undecided, since the lowest states are too close to rank with confidence."]}, "run_times": {"this_property": ["Our DFT code, r²SCAN+U single point with Bader charges (12 atoms, 448 k-points, spin-polarised): 39 s on 16 vCPUs (Intel Xeon)."]}}